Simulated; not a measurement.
{"title": "On fluorinated β-Ga₂O₃(010), with 11.6 F per nm², one Ga atom takes 1 H in exchange for the surface's halide", "sort": "ligand exchange", "process": "A model of a step in thermal atomic layer etching. Materials and reagents are varied systematically, so this pair needn't be a known or workable etch.", "surface": "fluorinated β-Ga₂O₃(010), with 11.6 F per nm². The reacting atom is one of the top Ga atoms, chosen for its bonds to F. It starts with 3 F and 2 O as neighbours, of which no F is terminal.", "notation": "Each energy is that of its equation's right side less the left, so it's negative where energy is released. What isn't in square brackets is a gas.", "series": [{"series": "On fluorides and fluorinated surfaces, a metal atom takes 1 H in exchange for the surface's halide", "what_changes": "the surface", "here": "fluorinated β-Ga₂O₃(010), with 11.6 F per nm²"}, {"series": "On fluorinated β-Ga₂O₃(010), with 11.6 F per nm², one Ga atom takes 1 of an anionic ligand in exchange for the surface's halide", "what_changes": "the ligand", "here": "H"}, {"series": "On fluorinated β-Ga₂O₃(010), with 11.6 F per nm², one Ga atom takes one H after another", "what_changes": "their number", "here": 1}], "method": {"slab": "The slab was cut from the bulk crystal, with 6 planes, of which the lowest 2 are held. Some of the top layer's O were each exchanged for two F, at places that were sought with the learned potential PET-MAD and ranked in r²SCAN+rVV10. Its back has the same ending, which is held too. For this record DFT relaxed all but the 48 held atoms of the slab's 136 (Ga₄₈O₅₆F₃₂), in a periodic cell of 11.59 by 12.21 Å at 104° (1.37 nm²) that is 30 Å high.", "dft": "Plane-wave PAW DFT in our DFT code, with a cutoff of 570 eV (around which the plane waves fade out), the Γ point alone, Gaussian smearing of 0.02 eV and a dipole correction. Each gas is one molecule in a box, at the same cutoff. Structures were converged on r²SCAN+rVV10's own forces, to 0.03 eV/Å unless a doubt says otherwise, by our optimiser, in which a learned potential only chooses the next point. Each energy is then a single point with a search for lower electronic states, magnetic ones included. The values in HSE06-D3(BJ), rev-vdW-DF2, RPBE and ωB97M-V are such single points on r²SCAN+rVV10's structures, and not those methods' own minima or saddles. RPBE has no dispersion term, so can put a state that dispersion binds, as it does a large adsorbed molecule, far too high.", "search": "Each changed surface was searched with the potential PET-MAD-S 1.6, learned from r²SCAN without spin, with D3(BJ) added, in 144 to 624 relaxations from random starts, short hot dynamics, ligands placed anew and hops of anions. Only forms in which every ligand is whole and bonded to the reacting atom, and no other metal atom has moved by over 1.6 Å, were counted. Those counts include a deeper search, from new starts and with more moves of anions, for the surface without its Ga atom and 3 F. The vacancy was also searched without the limit on moves. Molecules' shapes and spins were searched with the learned potential OrbMol-v2. DFT relaxed the lowest one or few of each, and its own lowest is given. A lower form may exist."}, "known_errors": ["This sort missed our check against the temperatures at which chlorosilanes and TiCl₄ begin to etch fluoride powders, which tests only an order. Over 17 cases, the energy of an atom's whole removal from one flat face in r²SCAN+rVV10 put 28 of 38 like pairs (74%) in the measured order, where the mark was 75% and chance gives 50%. Those cases rest on seven slabs, and no other ligand or sort of surface was tested.", "A search with twice the effort and another seed led DFT to a form of one of the changed surfaces over 0.1 eV lower in 11 of 46 repeated cases (by up to 1.33 eV). Those repeats were made without any deeper search. On halides, slabs with 1.5 to 2.1 times the atoms changed 12 cases' energies by 0.076 eV on average (2.1% of their mean size), and by at most 0.22. VASP, on the same structures and where it found the same total moments, changed 26 cases' energies by 0.035 eV on average (1.3% of their mean size), and by at most 0.18. A finer k-mesh changed 24 cases' energies by 0.007 eV on average (0.2% of their mean size), and by at most 0.08.", "With two or more ligands on the atom, one search alone can miss a far lower form. ", "Molecules and crystals passed our check of the changes between like cases, against measured or tabulated enthalpies, which include the vibrations that these energies lack. r²SCAN+rVV10's mean errors, with their shares of the enthalpies' mean size, were 0.17 eV (5%) for 19 sublimations of halides, 0.10 eV (9%) for 13 gaseous dimers and adducts, 0.31 eV (33%) for 9 gas reactions that each exchange two to four F for Cl (half of it from InF₃ alone) and 0.33 eV (35%) for 4 reactions that form gaseous acetylacetonates. In the first two groups its values mostly lie above the enthalpies. On r²SCAN+rVV10's structures the four shares were 4, 8, 50 and 52% in HSE06-D3(BJ); 11, 10, 39 and 46% in rev-vdW-DF2; 43, 42, 41 and 53% in RPBE; 4, 5, 35 and 24% in ωB97M-V.", "Energies are electronic ones, extrapolated to no smearing, with no zero-point, thermal or entropy terms and no spin–orbit coupling. They hold for this slab and coverage, and the slab's size wasn't varied for this case.", "These are differences between minima. No barrier was calculated, nor any decomposition of the ligands, and each gas is the one written molecule, though some would condense or form larger ones."], "values": [{"quantity": "energy to take up the last ligand from its acid", "definition": "[the starting surface] + H₂ → [the surface with 1 H on its Ga atom and 1 F fewer] + HF", "eV": {"r²SCAN+rVV10": 0.9, "HSE06-D3(BJ)": 0.49, "rev-vdW-DF2": 0.6, "RPBE": 0.16, "ωB97M-V": 0.82}, "agreement": "The 4 methods with dispersion agree on the sign, and span 0.41 eV, or 46% of r²SCAN+rVV10's value. RPBE, without dispersion, has the same sign as r²SCAN+rVV10."}, {"quantity": "energy for the atom to leave with its ligands", "definition": "[the surface with 1 H on its Ga atom and 1 F fewer] → [the surface without its Ga atom and 3 F] + GaHF₂", "eV": {"r²SCAN+rVV10": 4.39, "HSE06-D3(BJ)": 4.05, "rev-vdW-DF2": 3.64, "RPBE": 2.27, "ωB97M-V": 4.3}, "agreement": "The 4 methods with dispersion agree on the sign, and span 0.75 eV, or 17% of r²SCAN+rVV10's value. RPBE, without dispersion, has the same sign as r²SCAN+rVV10."}, {"quantity": "energy for the atom to leave as its plain halide", "definition": "[the starting surface] → [the surface without its Ga atom and 3 F] + GaF₃", "eV": {"r²SCAN+rVV10": 4.97, "HSE06-D3(BJ)": 4.35, "rev-vdW-DF2": 3.98, "RPBE": 2.21, "ωB97M-V": 4.9}, "agreement": "The 4 methods with dispersion agree on the sign, and span 0.99 eV, or 20% of r²SCAN+rVV10's value. RPBE, without dispersion, has the same sign as r²SCAN+rVV10."}, {"quantity": "energy of the whole removal from this site", "definition": "[the starting surface] + H₂ → [the surface without its Ga atom and 3 F] + GaHF₂ + HF", "eV": {"r²SCAN+rVV10": 5.29, "HSE06-D3(BJ)": 4.54, "rev-vdW-DF2": 4.24, "RPBE": 2.43, "ωB97M-V": 5.12}, "agreement": "The 4 methods with dispersion agree on the sign, and span 1.05 eV, or 20% of r²SCAN+rVV10's value. RPBE, without dispersion, has the same sign as r²SCAN+rVV10."}, {"quantity": "energy of the vacancy's healing", "definition": "[the surface without its Ga atom and 3 F] → [the surface without its Ga atom and 3 F, with its other metal atoms free to change sites]", "eV": {"r²SCAN+rVV10": -1.22, "HSE06-D3(BJ)": -1.05, "rev-vdW-DF2": -0.94, "RPBE": -0.64, "ωB97M-V": -1.12}, "agreement": "The 4 methods with dispersion agree on the sign, and span 0.28 eV, or 23% of r²SCAN+rVV10's value. RPBE, without dispersion, has the same sign as r²SCAN+rVV10."}, {"quantity": "dimerisation energy of the product", "definition": "2 GaHF₂ → (GaHF₂)₂", "eV": {"r²SCAN+rVV10": -1.89, "HSE06-D3(BJ)": -1.68, "rev-vdW-DF2": -1.54, "RPBE": -1.19, "ωB97M-V": -1.77}, "agreement": "The 4 methods with dispersion agree on the sign, and span 0.35 eV, or 19% of r²SCAN+rVV10's value. RPBE, without dispersion, has the same sign as r²SCAN+rVV10."}, {"quantity": "energy to take up the last ligand from another reagent", "definition": "[the starting surface] + SiH₄ → [the surface with 1 H on its Ga atom and 1 F fewer] + SiH₃F", "eV": {"r²SCAN+rVV10": -0.26, "HSE06-D3(BJ)": -0.51, "rev-vdW-DF2": -0.5, "RPBE": -0.82, "ωB97M-V": -0.29}, "agreement": "The 4 methods with dispersion agree on the sign, and span 0.25 eV, or 96% of r²SCAN+rVV10's value. RPBE, without dispersion, has the same sign as r²SCAN+rVV10."}, {"quantity": "energy of the whole removal from this site by that reagent", "definition": "[the starting surface] + SiH₄ → [the surface without its Ga atom and 3 F] + GaHF₂ + SiH₃F", "eV": {"r²SCAN+rVV10": 4.13, "HSE06-D3(BJ)": 3.54, "rev-vdW-DF2": 3.14, "RPBE": 1.46, "ωB97M-V": 4.02}, "agreement": "The 4 methods with dispersion agree on the sign, and span 0.99 eV, or 24% of r²SCAN+rVV10's value. RPBE, without dispersion, has the same sign as r²SCAN+rVV10."}], "notes": ["In the search for the surface with 1 H on its Ga atom and 1 F fewer, the learned potential met a form 0.48 eV below its own lowest, in which a ligand broke up or bonded to another atom than a metal's, and which DFT didn't calculate. That form was passed over, so the state may be metastable.", "With 1 H, 2 of the surface's own F have gone to new sites, and that state's energy includes this, on which the methods can differ much.", "The energies of leaving and removal are to the vacancy at the atom's own site. Adding the energy of healing gives them once its neighbours have moved."], "states": {"about": "All of these are r²SCAN+rVV10's, unless a key names another method. An atom's number is its place in the cell, and a bonded neighbour is any atom within about 1.3 times the sum of the covalent radii. A slab's gap and edges are those of the whole thin slab at its k-points, surface states and underside included, so they aren't the material's own. Where a molecule has no bound empty level, its LUMO is a state of its box. The dipole is the whole cell's, and is positive where its positive end is on top. Numbers differ from state to state. Positions are those of the reacting atom, its ligands and their bonded neighbours, or of the atoms around a vacancy, with the vacuum along +z.", "each": [{"state": "the starting surface", "formula": "Ga₄₈O₅₆F₃₂", "bonded_neighbours_Å": {"Ga125": "O102 1.85, O116 1.87, F109 1.93, F131 1.94, F129 1.98"}, "bonds_that_tie_it_to_the_surface_Å": {"Ga125": [1.85, 1.87, 1.93, 1.94, 1.98]}, "bader_charges_e": {"Ga125": 2.11}, "gap_eV": {"r²SCAN+rVV10": 3.34, "HSE06-D3(BJ)": 4.58}, "band_edges_from_the_vacuum_eV": {"r²SCAN+rVV10": {"highest_filled": -8.92, "lowest_empty": -5.59}, "HSE06-D3(BJ)": {"highest_filled": -9.83, "lowest_empty": -5.24}}, "dipole_e_Å": 0.0, "positions_Å": "O102 4.33 -0.01 13.62; F109 5.69 2.14 14.81; O116 2.88 2.11 14.84; Ga125 4.26 0.91 15.23; F129 5.79 0.00 16.08; F131 2.89 0.00 16.27"}, {"state": "the surface with 1 H on its Ga atom and 1 F fewer", "formula": "Ga₄₈HO₅₆F₃₁", "other_starts_relaxed_by_dft_lie_higher_by_eV": [0.07, 0.07, 0.32], "bonded_neighbours_Å": {"Ga124": "H136 1.51, O115 1.84, O102 1.91, F109 1.93"}, "bonds_that_tie_it_to_the_surface_Å": {"Ga124": [1.84, 1.91, 1.93]}, "ligands'_bonds_to_metal_atoms_Å": ["H: H136–Ga124 1.51"], "rise_from_its_starting_place_Å": 0.09, "bader_charges_e": {"Ga124": 1.68, "H136": -0.23}, "gap_eV": {"r²SCAN+rVV10": 3.41, "HSE06-D3(BJ)": 4.61}, "band_edges_from_the_vacuum_eV": {"r²SCAN+rVV10": {"highest_filled": -9.55, "lowest_empty": -6.14}, "HSE06-D3(BJ)": {"highest_filled": -10.44, "lowest_empty": -5.83}}, "dipole_e_Å": -0.51, "positions_Å": "O102 4.32 0.04 13.66; F109 5.73 2.09 14.82; O115 2.80 2.09 14.85; Ga124 4.22 1.00 15.32; H136 4.42 0.28 16.62"}, {"state": "H₂", "formula": "H₂", "bonded_neighbours_Å": {"H1": "H2 0.74"}, "bader_charges_e": {"H1": 0.0, "H2": 0.0}}, {"state": "HF", "formula": "HF", "bonded_neighbours_Å": {"H1": "F2 0.92"}, "bader_charges_e": {"H1": 0.72, "F2": -0.72}}, {"state": "the surface without its Ga atom and 3 F", "formula": "Ga₄₇O₅₆F₂₉", "other_starts_relaxed_by_dft_lie_higher_by_eV": [0.31], "bonded_neighbours_Å": {"Ga125": "F129 1.74, O103 1.90, O102 1.94, O115 1.96, O113 2.07", "O115": "Ga117 1.78, Ga99 1.89, Ga125 1.96", "O102": "Ga81 1.84, Ga98 1.87, Ga125 1.94", "Ga117": "F131 1.72, F110 1.94, O115 1.78, O90 1.88", "F129": "Ga125 1.74", "F127": "Ga124 1.72", "Ga97": "O112 1.91, O101 1.92, O85 1.93, O105 2.07, O73 2.13, F110 1.94", "Ga124": "F127 1.72, F109 1.87, O114 1.83, O101 1.87"}, "gap_eV": {"r²SCAN+rVV10": 3.19, "HSE06-D3(BJ)": 4.46}, "dipole_e_Å": -0.48, "positions_Å": "Ga97 4.27 13.74 13.60; O102 1.35 11.76 13.66; O115 -0.17 13.72 14.86; Ga117 1.11 14.94 15.05; Ga124 4.48 10.82 15.21; Ga125 -0.06 11.77 14.98; F127 4.19 11.77 16.62; F129 -0.16 11.69 16.72"}, {"state": "GaHF₂", "formula": "GaHF₂", "bonded_neighbours_Å": {"Ga1": "H2 1.51, F4 1.73, F3 1.73"}, "bader_charges_e": {"Ga1": 1.7, "H2": -0.27, "F3": -0.72, "F4": -0.72}, "homo_lumo_gap_eV": {"r²SCAN+rVV10": 7.3, "HSE06-D3(BJ)": 8.28}, "positions_Å": "Ga1 7.71 8.15 8.11; H2 6.95 8.38 9.40; F3 9.06 7.08 7.94; F4 7.34 8.92 6.61"}, {"state": "GaF₃", "formula": "GaF₃", "bonded_neighbours_Å": {"Ga1": "F4 1.72, F2 1.72, F3 1.72"}, "bader_charges_e": {"Ga1": 2.07, "F4": -0.69}}, {"state": "the surface without its Ga atom and 3 F, with its other metal atoms free to change sites", "formula": "Ga₄₇O₅₆F₂₉", "other_starts_relaxed_by_dft_lie_higher_by_eV": [0.27, 0.5], "bonded_neighbours_Å": {"Ga124": "O112 1.88, O114 1.89, O102 1.91, O103 1.95, F127 1.94", "O114": "Ga116 1.81, Ga124 1.89, Ga99 1.94", "O102": "Ga81 1.82, Ga98 1.89, Ga124 1.91", "Ga116": "F130 1.72, F126 1.92, O114 1.81, O90 1.85", "F127": "Ga125 1.87, Ga124 1.94", "Ga97": "O85 1.89, O111 1.89, O101 1.93, O105 2.02, O73 2.20, F126 1.94", "Ga98": "O86 1.87, O112 1.88, O102 1.89, O107 1.96, O74 1.98", "Ga125": "F128 1.86, F127 1.87, F110 1.90, F109 1.90, O103 2.02, O104 2.03"}, "gap_eV": {"r²SCAN+rVV10": 3.37, "HSE06-D3(BJ)": 4.61}, "dipole_e_Å": -0.31}, {"state": "(GaHF₂)₂", "formula": "Ga₂H₂F₄", "other_starts_relaxed_by_dft_lie_higher_by_eV": [0.05], "bonded_neighbours_Å": {"Ga1": "H2 1.51, F3 1.73, F4 1.91, F7 1.91", "Ga5": "H6 1.51, F8 1.73, F7 1.91, F4 1.91"}, "bader_charges_e": {"Ga1": 1.75, "Ga5": 1.75, "H6": -0.28, "F8": -0.73}}, {"state": "SiH₄", "formula": "SiH₄", "bonded_neighbours_Å": {"Si1": "H2 1.48, H4 1.48, H3 1.48, H5 1.48"}, "bader_charges_e": {"Si1": 2.77, "H5": -0.69}}, {"state": "SiH₃F", "formula": "SiH₃F", "bonded_neighbours_Å": {"Si1": "H3 1.48, H2 1.48, H4 1.48, F5 1.60"}, "bader_charges_e": {"Si1": 2.96, "H4": -0.7, "F5": -0.87}}]}, "run_times": ["r²SCAN+rVV10 relaxation in our DFT code, with the learned potential PET-MAD choosing the steps, 11 runs (132 to 136 atoms): 33 to 250 s each on 16 vCPUs (AMD EPYC, Intel Xeon).", "r²SCAN+rVV10 single point in our DFT code, with a search for lower electronic states, 11 runs (132 to 136 atoms): 56 to 92 s each on 16 vCPUs (AMD EPYC).", "search for low forms with the learned potential PET-MAD and D3(BJ), 3 runs (132 to 136 atoms): 869 to 3,575 s each on 16 vCPUs (AMD EPYC, Intel Xeon).", "search for low forms with the learned potential PET-MAD and D3(BJ), 3 runs (132 to 136 atoms): 1,759 to 1,982 s each on 32 vCPUs (AMD EPYC, Intel Xeon).", "rev-vdW-DF2 single point in our DFT code, with a search for lower electronic states, 4 runs (132 to 136 atoms): 44 to 62 s each on 16 vCPUs (AMD EPYC).", "RPBE single point in our DFT code, with a search for lower electronic states, 4 runs (132 to 136 atoms): 32 to 42 s each on 16 vCPUs (AMD EPYC).", "HSE06-D3(BJ) single point in our DFT code, with a search for lower electronic states, 4 runs (132 to 136 atoms): 14 to 20 s each on one H200.", "ωB97M-V single point in our DFT code, with a search for lower electronic states, 4 runs (132 to 136 atoms): 28 to 46 s each on one H200.", "search for a molecule's low forms with the learned potential OrbMol-v2, 7 runs (2 to 7 atoms): 10 to 21 s each on 8 vCPUs (AMD EPYC, Intel Xeon).", "r²SCAN+rVV10 relaxation of a molecule in our DFT code, with the learned potential OrbMol-v2 choosing the steps, 8 runs (2 to 8 atoms): 10 to 37 s each on 16 vCPUs (AMD EPYC).", "r²SCAN+rVV10 single point of a molecule in our DFT code, with a search for lower electronic states, 8 runs (2 to 8 atoms): 29 to 86 s each on 8 vCPUs (AMD EPYC).", "rev-vdW-DF2 single point of a molecule in our DFT code, with a search for lower electronic states, 7 runs (2 to 8 atoms): 16 to 45 s each on 8 vCPUs (AMD EPYC, Intel Xeon).", "RPBE single point of a molecule in our DFT code, with a search for lower electronic states, 7 runs (2 to 8 atoms): 8 to 16 s each on 8 vCPUs (AMD EPYC).", "HSE06-D3(BJ) single point of a molecule in our DFT code, with a search for lower electronic states, 6 runs (2 to 5 atoms): 19 to 47 s each on 8 vCPUs (AMD EPYC, Intel Xeon).", "ωB97M-V single point of a molecule in our DFT code, with a search for lower electronic states, 6 runs (2 to 5 atoms): 61 to 215 s each on 8 vCPUs (AMD EPYC).", "HSE06-D3(BJ) single point of a molecule in our DFT code, with a search for lower electronic states (8 atoms): 9 s on one H200.", "ωB97M-V single point of a molecule in our DFT code, with a search for lower electronic states (8 atoms): 16 s on one H200."]}